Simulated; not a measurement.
{"formula": "Mg16GaAl12", "space_group": "Cm", "property": "electric field gradients and quadrupole couplings", "method": {"name": "r²SCAN", "program": "dft", "known_error": "In our tests on 74 crystals, 83 quadrupole couplings of various elements lay typically 10% from the measured ones, and within 25% four times in five, though small ones can be far off."}, "notes": ["The gradients are for atoms at rest. Vzz is the tensor's principal value of largest size. A coupling is the size of eQVzz/h, for the isotope's tabulated quadrupole moment Q (Stone, IAEA, INDC(NDS)-0833, 2021). A site's number counts its element's sites in the structure's order."], "caution": "Some of these results are doubtful; see the notes after them.", "values": {"sites": {"Mg1": {"Vzz_1e21_V_per_m2": 0.16, "asymmetry": 0.69, "isotope": "25Mg", "quadrupole_coupling_size_MHz": 0.764, "highest_NQR_line_MHz": 0.213}, "Mg2": {"Vzz_1e21_V_per_m2": -0.14, "asymmetry": 0.28, "isotope": "25Mg", "quadrupole_coupling_size_MHz": 0.681, "highest_NQR_line_MHz": 0.201}, "Mg3": {"Vzz_1e21_V_per_m2": 0.41, "asymmetry": 0.59, "isotope": "25Mg", "quadrupole_coupling_size_MHz": 1.97, "highest_NQR_line_MHz": 0.556}, "Mg4": {"Vzz_1e21_V_per_m2": 0.32, "asymmetry": 0.04, "isotope": "25Mg", "quadrupole_coupling_size_MHz": 1.54, "highest_NQR_line_MHz": 0.462}, "Mg5": {"Vzz_1e21_V_per_m2": -0.58, "asymmetry": 0.86, "isotope": "25Mg", "quadrupole_coupling_size_MHz": 2.81, "highest_NQR_line_MHz": 0.761}, "Mg6": {"Vzz_1e21_V_per_m2": 0.57, "asymmetry": 0.89, "isotope": "25Mg", "quadrupole_coupling_size_MHz": 2.73, "highest_NQR_line_MHz": 0.736}, "Mg7": {"Vzz_1e21_V_per_m2": -0.41, "asymmetry": 0.73, "isotope": "25Mg", "quadrupole_coupling_size_MHz": 1.99, "highest_NQR_line_MHz": 0.551}, "Mg8": {"Vzz_1e21_V_per_m2": 0.18, "asymmetry": 0.69, "isotope": "25Mg", "quadrupole_coupling_size_MHz": 0.867, "highest_NQR_line_MHz": 0.241}, "Mg9": {"Vzz_1e21_V_per_m2": -0.43, "asymmetry": 0.49, "isotope": "25Mg", "quadrupole_coupling_size_MHz": 2.07, "highest_NQR_line_MHz": 0.595}, "Mg10": {"Vzz_1e21_V_per_m2": 0.5, "asymmetry": 0.82, "isotope": "25Mg", "quadrupole_coupling_size_MHz": 2.43, "highest_NQR_line_MHz": 0.661}, "Ga": {"Vzz_1e21_V_per_m2": 2.75, "asymmetry": 0.45, "isotope": "69Ga", "quadrupole_coupling_size_MHz": 11.4, "highest_NQR_line_MHz": 5.86}, "Al1": {"Vzz_1e21_V_per_m2": -0.22, "asymmetry": 0.53, "Vzz_axis": "at 66° to its shortest bond (to Al)", "isotope": "27Al", "quadrupole_coupling_size_MHz": 0.791, "highest_NQR_line_MHz": 0.226}, "Al2": {"Vzz_1e21_V_per_m2": 0.51, "asymmetry": 0.49, "Vzz_axis": "towards a neighbouring Ga", "isotope": "27Al", "quadrupole_coupling_size_MHz": 1.81, "highest_NQR_line_MHz": 0.52}, "Al3": {"Vzz_1e21_V_per_m2": 0.32, "asymmetry": 0.86, "Vzz_axis": "at 83° to its shortest bond (to Al)", "isotope": "27Al", "quadrupole_coupling_size_MHz": 1.13, "highest_NQR_line_MHz": 0.305}, "Al4": {"Vzz_1e21_V_per_m2": 0.43, "asymmetry": 0.82, "Vzz_axis": "at 86° to its shortest bond (to Al)", "isotope": "27Al", "quadrupole_coupling_size_MHz": 1.52, "highest_NQR_line_MHz": 0.414}, "Al5": {"Vzz_1e21_V_per_m2": 0.71, "asymmetry": 0.44, "Vzz_axis": "towards a neighbouring Ga", "isotope": "27Al", "quadrupole_coupling_size_MHz": 2.53, "highest_NQR_line_MHz": 0.733}, "Al6": {"Vzz_1e21_V_per_m2": -0.58, "asymmetry": 0.88, "Vzz_axis": "at 64° to its shortest bond (to Al)", "isotope": "27Al", "quadrupole_coupling_size_MHz": 2.07, "highest_NQR_line_MHz": 0.559}, "Al7": {"Vzz_1e21_V_per_m2": -0.36, "asymmetry": 0.64, "Vzz_axis": "at 80° to its shortest bond (to Al)", "isotope": "27Al", "quadrupole_coupling_size_MHz": 1.26, "highest_NQR_line_MHz": 0.354}}}, "structure": {"cell": {"a": 10.426, "b": 14.62, "c": 8.994, "beta": 124.27}, "sites": [["Mg", "2a", 0, 0, 0], ["Mg", "2a", 0.0051, 0, 0.3504], ["Mg", "2a", 0.315, 0, 0.0572], ["Mg", "2a", 0.3583, 0, 0.6808], ["Mg", "4b", 0.0174, 0.3091, 0.6629], ["Mg", "4b", 0.0436, 0.3641, 0.3536], ["Mg", "4b", 0.2024, 0.2018, 0.0291], ["Mg", "4b", 0.3305, 0.3243, 0.356], ["Mg", "4b", 0.3469, 0.3404, 0.7484], ["Mg", "4b", 0.4472, 0.1548, 0.9495], ["Ga", "2a", 0.6402, 0, 0.6699], ["Al", "2a", 0.6399, 0, 0.1764], ["Al", "2a", 0.821, 0, 0.5384], ["Al", "4b", 0.0965, 0.0933, 0.7143], ["Al", "4b", 0.185, 0.1856, 0.5307], ["Al", "4b", 0.2319, 0.4068, 0.9878], ["Al", "4b", 0.2694, 0.0917, 0.3363], ["Al", "4b", 0.4984, 0.314, 0.1615]], "relaxed_in": "r²SCAN", "starting_structure": "a calculated one from the Alexandria database"}, "ground_state": {"method": "r²SCAN", "program": "dft", "energy_above_hull_meV_per_atom": 13, "magnetic_order": "none"}, "notes_on_the_results": {"notes": ["At Al1, a coarser mesh of k-points changes the gradient by 23%.", "At Al2, a coarser mesh of k-points changes the gradient by 8%.", "At Al3, a coarser mesh of k-points changes the gradient by 7%.", "At Al4, a coarser mesh of k-points changes the gradient by 14%.", "At Al6, a coarser mesh of k-points changes the gradient by 10%.", "At Al7, a coarser mesh of k-points changes the gradient by 14%.", "By Löwdin's projections, Al2's p orbital along the axis of Vzz holds 0.87 electrons, and the two across it 0.96 each on average; Al5's p orbital along the axis of Vzz holds 0.90 electrons, and the two across it 0.98 each on average; Al6's p orbital along the axis of Vzz holds 1.13 electrons, and the two across it 0.92 each on average. These counts move charge from anions to cations, so they compare only between sites with like neighbours, and to about 0.03 electron. In our tests such counts followed large changes of a gradient, but not always those of about 10%.", "At Mg1, Mg2, Mg3, Mg4, Mg5, Mg6, Mg7, Mg8, Mg9, Mg10 and Ga, a coarser mesh of k-points may change the gradient by up to a quarter, or by 0.04 × 10²¹ V/m² where it is small.", "Where the asymmetry is near 1, Vzz's sign and axis say little.", "The remaining notes are on the crystal's structure and ground state.", "Learned potentials relaxed some other structures of this formula and put them higher, and DFT didn't calculate them, so one may still be lower."]}, "run_times": {"this_property": ["r²SCAN single point with electric field gradients, 2 runs (29 atoms): 23 s (96 k-points) and 60 s (192 k-points) on 16 vCPUs.", "r²SCAN single point (29 atoms, 180 k-points): 69 s on 16 vCPUs (AMD EPYC).", "Together these used 41 vCPU-minutes."]}}